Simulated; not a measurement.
{"formula": "CsGeSbBr6", "space_group": "P312", "property": "spin–orbit splittings at the band edges", "method": {"name": "r²SCAN with spin–orbit coupling", "program": "dft", "known_error": "In our tests on 11 semiconductors with no atom heavier than tellurium, r²SCAN's split-off energies were typically 5% under the measured ones (in Carrier and Wei, arXiv:cond-mat/0403409), while its gaps are usually too narrow, and its spin splittings have had only one test against measurement (Sakano et al., arXiv:1205.3005)."}, "notes": ["The bands, and so the gap, were made self-consistent with spin–orbit coupling, with no atom moved.", "Coordinates of k are in the reciprocal axes of the conventional cell.", "The remaining notes are on the crystal's structure and ground state.", "The gap of a halide in r²SCAN+rVV10 is typically 25 to 35% too narrow, by our tests.", "With spin–orbit coupling a gap in r²SCAN+rVV10 is usually too narrow, so it needn't be nearer the real one than the gap without."], "caution": "Some of these results are doubtful; see the notes after them.", "values": {"r²SCAN_gap_without_the_coupling_eV": 3.01, "r²SCAN_gap_with_the_coupling_eV": 2.87, "valence_top_at": "near k = (0.25, 0.17, 0.5)", "conduction_bottom_at": "near k = (0.02, 0, 0.5)", "valence_spin_splitting_meV": 43, "conduction_spin_splitting_meV": 9, "conduction_spin_splitting_coefficient_α_eV_Å": 0.21}, "structure": {"cell": {"a": 7.164, "c": 8.078}, "sites": [["Cs", "1a", 0, 0, 0], ["Ge", "1d", "1/3", "2/3", 0.5], ["Sb", "1f", "2/3", "1/3", 0.5], ["Br", "6l", 0.001, 0.3681, 0.2961]], "relaxed_in": "r²SCAN+rVV10", "starting_structure": "a calculated one from the Alexandria database"}, "ground_state": {"method": "r²SCAN+rVV10", "program": "dft", "energy_above_hull_meV_per_atom": 67, "magnetic_order": "none"}, "notes_on_the_results": {"notes": ["Without the coupling, the conduction edge at A has three levels within 413 meV. With it, the second pair of levels there lies 470 meV higher than the first, and the third 690 meV higher. The closest fit to one threefold level has a split-off energy of 446 meV. That doesn't count as a value, since levels so far apart may be unrelated, and fit by chance.", "Without the coupling, the valence edge isn't a threefold level that lies clear of the other bands, so it gets no split-off energy.", "Spins at the valence edge: the band's two branches lie 43 meV apart. The edge is a valley away from the k-points at which time reversal makes them meet, so it has no linear coefficient. Of such points the band comes nearest to the edge at M, 3.8 meV lower, near which its branches part by 2αk, with α of 0.09 eV Å roughly across [0 0 1] and next to nothing along it.", "Spins at the conduction edge: the band's two branches lie 9.1 meV apart. The edge lies 0.021 Å⁻¹ from A, where time reversal makes them meet, and 2.1 meV lower than the band there. Near A they part by 2αk, with a linear coefficient α of 0.21 eV Å across [0 0 1] and next to nothing along it. The spins point towards the point or away from it, in a radial pattern. Their component along any one axis makes up at most 50% of their squared length, with each direction of k weighted by its splitting squared. Rashba's pattern makes up 0% of the spins' squared length, with the same weights."]}, "run_times": {"this_property": ["r²SCAN single point, 2 runs (9 atoms): 9 s (48 k-points) and 18 s (150 k-points) on 4 vCPUs (Intel Xeon).", "r²SCAN single point with band energies, 2 runs (9 atoms, 48 k-points): 13 s (bands at 39 k-points) and 22 s (bands at 16 k-points) on 4 vCPUs.", "r²SCAN+SOC single point with band energies (9 atoms, 48 k-points, with a search for the band edges over many further k-points): 28 s on 16 vCPUs (Intel Xeon).", "Together these used 12 vCPU-minutes."]}}